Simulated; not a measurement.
{"formula": "AlSe", "space_group": "P6_3/mmc", "property": "orbital make-up of the electronic states", "method": {"name": "r²SCAN+rVV10, with Löwdin's projections of the states", "program": "our DFT code", "known_error": "In our tests on 61 crystals, our DFT code and VASP agreed within 0.05 eV on a centre and 1 point on a share nine times in ten, but another choice of orbitals often changes a share by 10 to 60% of itself, and typically moves a centre by 0.1 eV, or by 0.3 for an early metal's d and 0.7 for a metal's p."}, "notes": ["Our DFT code projects the states on free atoms' orbitals, made orthogonal by Löwdin's method, and our own script averages over energy, so counts and shares are approximate.", "A shell's centre is the mean energy of the middle 80% of its filled states, over all its element's atoms, and its marks are the means around their 10% and 90% points. Its count includes its share of the bonds, so a formally empty shell has one too.", "Energies are from the valence-band top, and states are counted down to −17 eV. A shell may have gaps between its marks, so its centre is a mean and needn't be a level. Weight in a distant band can pull a mark far out, and the centre too.", "The shares of the highest filled and the lowest empty state are means over any states that are degenerate with them. Those within 0.3 eV can differ, since a flatter band nearby can outweigh that state.", "The rest of the states lies in shells that aren't named, such as most elements' outer s, or in no orbital, as between the atoms.", "These states are calculated without spin–orbit coupling, which would split Se 4p.", "The remaining notes are on the crystal's structure and ground state.", "The gap in r²SCAN+rVV10 is typically 20 to 30% too narrow, by our tests."], "values": {"filled_shells": {"Al 3p": {"electrons_per_atom": 1.8, "centre_eV": null, "lower_mark_eV": null, "upper_mark_eV": -1.1}, "Se 4p": {"electrons_per_atom": 4.5, "centre_eV": -3.27, "lower_mark_eV": -5.9, "upper_mark_eV": -1.5}}, "shares_within_0.3_eV_of_the_valence_band_top_percent": {"Se 4p": 66, "Al 3p": 23, "the rest": 11}, "shares_within_0.3_eV_of_the_conduction_band_bottom_percent": {"Al 3p": 53, "Se 4p": 26, "the rest": 21}, "shares_of_the_highest_filled_state_percent": {"Se 4p": 70, "Al 3p": 19, "the rest": 11}, "shares_of_the_lowest_empty_state_percent": {"Al 3p": 51, "Se 4p": 23, "the rest": 25}}, "structure": {"cell": {"a": 3.746, "c": 16.481}, "sites": [["Al", "4f", "1/3", "2/3", 0.1718], ["Se", "4f", "1/3", "2/3", 0.6023]], "relaxed_in": "r²SCAN+rVV10", "starting_structure": "a calculated one from the Alexandria database"}, "ground_state": {"method": "r²SCAN+rVV10", "program": "our DFT code", "energy_above_hull_meV_per_atom": 11, "magnetic_order": "none"}, "notes_on_the_results": {"notes": ["Part of Al 3p lies far down, among the s bands, which pull its lower mark down to −13.5 eV, and can pull its centre too, which comes out at −4.62 eV, so neither is given as a value."]}, "run_times": {"this_property": ["Our DFT code, r²SCAN+rVV10 single point with density of states (8 atoms, 192 k-points, 1,156-point k-mesh for the density of states): 8 s on 16 vCPUs (AMD EPYC)."]}}